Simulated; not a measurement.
{"formula": "HgCdSnSe4", "space_group": "I-4", "property": "Bader charges", "method": {"name": "r²SCAN+rVV10, with Bader's analysis of the density", "program": "our DFT code", "known_error": "In our tests on over 100 crystals, our DFT code's and VASP's mean charges of an element differed by 0.01 e in the median, and by about 0.3 e at most, in perchlorates, where our DFT code's match a calculation with all the electrons."}, "notes": ["A Bader charge is not an oxidation state: in a salt it's usually smaller, and in an alloy it also counts how the atoms share the space.", "Our own script averages the atoms' charges, and gives any maximum of the density on a bond between two like atoms of a non-metal or metalloid to those atoms.", "The values leave out spin–orbit coupling.", "The remaining notes are on the crystal's structure and ground state.", "Without spin–orbit coupling, a narrow gap in r²SCAN+rVV10 of a compound of Sb, Te, Hg or Tl can be too wide as well as too narrow.", "With spin–orbit coupling a gap in r²SCAN+rVV10 is usually too narrow, so it needn't be nearer the real one than the gap without."], "values": {"mean_charges_e": {"Hg": 0.41, "Cd": 0.77, "Sn": 1.26, "Se": -0.61}, "mean_basin_volumes_Å3": {"Hg": 26.5, "Cd": 21.8, "Sn": 21.3, "Se": 31.9}}, "structure": {"cell": {"a": 5.83, "c": 11.61}, "sites": [["Hg", "2a", 0, 0, 0], ["Cd", "2c", 0, 0.5, 0.25], ["Sn", "2b", 0, 0, 0.5], ["Se", "8g", 0.2099, 0.2697, 0.637]], "relaxed_in": "r²SCAN+rVV10", "starting_structure": "a calculated one from the Open Quantum Materials Database"}, "ground_state": {"method": "r²SCAN+rVV10", "program": "our DFT code", "energy_above_hull_meV_per_atom": 14, "magnetic_order": "none"}, "run_times": {"this_property": ["Our DFT code, r²SCAN+rVV10 single point with Bader charges (7 atoms, 200 k-points): 43 s on 4 vCPUs (Intel Xeon)."]}}